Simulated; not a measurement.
{"material": "amorphous Al₀.₆B₀.₄O₁.₅ on Si", "family": "amorphous insulators on silicon, germanium and other cubic channels", "design": {"channel": "Si", "host": "Al", "guest": "B", "share": 0.4, "nitrogen": 0}, "what": "band alignment of amorphous Al₀.₆B₀.₄O₁.₅ and Si(001), as the mean of 10 stacks", "method": "A stack is periodic, with two abrupt interfaces on Si(001), and has no native oxide, interlayer, hydrogen or fixed charge. The insulator has just enough extra anions to take the electrons of the faces' cut bonds. The insulator was melted and quenched between the faces by the learned potential PET-MAD, with every mass set to 25 u, under restraints that keep the channel whole, its back bonds free of anions, the anions apart and the film unpolarised. Then r²SCAN relaxed it for up to about eight steps at one k-point, with the channel's inner planes held, and lined up the two sides by the potentials at their atoms. The insulator's edges are medians over 6 cells of the glass alone, which PET-MAD quenched and r²SCAN relaxed. They are from PBE0 with 1/ε∞ of exact exchange, in one snapshot of PET-MAD's zero-point and 300 K vibrations. The channel's edges are HSE06's at r²SCAN's lattice, with the valence edge raised as spin–orbit coupling raises r²SCAN's. The code is our DFT code, but for the channel's lattice and spin–orbit shift and the glass's ε∞, which are VASP's. The optical permittivity is from r²SCAN in VASP.", "check_against_measurements": {"summary": "This method failed its check, against internal photoemission from one group on 12 channels and photoemission from seven groups on silicon. Between channels, a change in the insulator's conduction edge over the channel's valence edge was 0.68 eV off (root mean square), where 0.5 was allowed and predicting no change gives 0.70. A change of insulator was 0.69 eV off for electrons, against 0.64, and 0.87 for holes, against 0.92. Without silica, both were about twice as far off as predicting no change. Against internal photoemission, the conduction edges of insulators other than silica lay 0.5 eV too low on silicon, on average, and 0.5 eV too high on germanium. Barriers for holes were 0.7 eV too high on average, and Al₂O₃'s and HfO₂'s on silicon 0.9 to 2.3 eV too high. Nine of the alloy channels weren't compared, SiGe among them. The channel's gap, which the barrier for electrons subtracts, is unchecked, as are the density, the permittivity and the bonds.", "properties": {}}, "caveats": ["The potential feels no long-range field, and it sets where the ions near the interface end up, and so the interface's dipole. Melting eight pairs again in r²SCAN moved their mean barriers by up to 0.7 eV, and the standard errors leave that out.", "A stack has a gap if r²SCAN gives it over 0.3 eV at its one k-point. The others are averaged in, and the mean is unsound if they are the majority.", "By our own rule, a cell is partly crystallised if its cations' strongest Bragg peak is over half a perfect crystal's. Glassy ones have 0.15 to 0.4 of it, and some lie between.", "The hybrid's gaps of these glasses can miss those of real films by about 2 eV either way. Silica's is 9.9 eV against a measured 8.9 (Afanas'ev and Stesmans, 2000)."], "why_null": "On silicon, melts by this potential put the conduction edges of Al₂O₃, AlN and ZrO₂ 0.9 to 1.7 eV below those from internal photoemission, so such melts' barriers are left null where the cations are mostly Al or mostly Zr.", "against_photoemission": "This very pair wasn't compared. In the check's Al₂O₃ on Si, the insulator's conduction edge over the channel's valence edge is 1.37 eV below the median of 4 series of measurements (whose values span 0.6 eV), and the barrier for holes is 1.87 eV above the median of 6 series of measurements (whose values span 1.0 eV). This design may miss by another amount.", "percent_of_stacks_with_a_gap": 90.0, "channel_gap_ev": 1.117, "values": {"electron_barrier_ev": null, "hole_barrier_ev": null, "insulator_gap_ev": 8.324, "density_g_cm3": 2.361, "optical_permittivity": 2.344}, "standard_errors_of_sampling": {"electron_barrier_ev": null, "hole_barrier_ev": null, "insulator_gap_ev": 0.088, "density_g_cm3": 0.045, "optical_permittivity": 0.026}, "standard_deviation_between_stacks_ev": 0.515, "with_the_glass_edges_from": {"r2scan": {"electron_barrier_ev": null, "hole_barrier_ev": null}, "hse06": {"electron_barrier_ev": null, "hole_barrier_ev": null}, "dielectric_dependent_pbe0_at_rest": {"electron_barrier_ev": null, "hole_barrier_ev": null}}, "partly_crystallised_but_counted_with_the_rest": {"stacks": "0 of 10", "cells_of_the_glass": "0 of 6"}, "definitions": "The barrier for holes is the channel's valence edge less the insulator's, and that for electrons is the insulator's conduction edge less the channel's. By our own rule, the glass's valence edge passes over one filled level for every 20 anions, which in oxides usually puts it 0.2 to 0.7 eV under the highest, and with nitrogen can put it further. Its conduction edge passes over up to as many empty levels that are spread over fewer than ten atoms.", "run_times": ["r²SCAN and HSE06 on the channel's crystal in our DFT code (8 atoms): 26 s on 16 vCPUs (Intel Xeon).", "melt, quench and vibrations of the glass with PET-MAD, 6 runs (125 atoms): 1,230 to 2,895 s each on 4 vCPUs (AMD EPYC, Intel Xeon).", "r²SCAN relaxation of the glass in our DFT code, 6 runs (125 atoms): 151 to 278 s each on 16 vCPUs (AMD EPYC).", "levels of the glass in our DFT code, once with HSE06 and twice with dielectric-dependent PBE0, 6 runs (125 atoms): 172 to 465 s each on 16 vCPUs (AMD EPYC, Intel Xeon).", "melt and quench of the insulator on the channel with PET-MAD, 10 runs (244 atoms): 619 to 1,450 s each on 16 vCPUs (AMD EPYC, Intel Xeon).", "r²SCAN relaxation of the stack in our DFT code, 10 runs (244 atoms): 80 to 220 s each on 16 vCPUs (AMD EPYC, Intel Xeon)."]}